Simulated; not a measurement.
{"formula": "RbCrP2SeS6", "space_group": "C2", "property": "Bader charges", "method": {"name": "r²SCAN+rVV10, with Bader's analysis of the density", "program": "our DFT code", "known_error": "In our tests on over 100 crystals, our DFT code's and VASP's mean charges of an element differed by 0.01 e in the median, and by about 0.3 e at most, in perchlorates, where our DFT code's match a calculation with all the electrons."}, "notes": ["A Bader charge is not an oxidation state: in a salt it's usually smaller, and in an alloy it also counts how the atoms share the space.", "Our own script averages the atoms' charges, and gives any maximum of the density on a bond between two like atoms of a non-metal or metalloid to those atoms.", "The remaining notes are on the crystal's structure and ground state.", "Without a U, the gap in r²SCAN+rVV10 of a compound with moments on an open d shell can be several times too narrow.", "r²SCAN+rVV10 can choose the wrong magnetic order, or give one to a crystal that really has none."], "structure": {"cell": {"a": 8.735, "b": 9.525, "c": 6.526, "beta": 97.03}, "sites": [["Rb", "2a", 0, 0, 0], ["Cr", "2b", 0, 0.6174, 0.5], ["P", "4c", 0.206, 0.2689, 0.5805], ["Se", "2b", 0, 0.122, 0.5], ["S", "4c", 0.1436, 0.444, 0.7221], ["S", "4c", 0.1556, 0.6465, 0.2207], ["S", "4c", 0.1787, 0.7893, 0.6683]], "relaxed_in": "r²SCAN+rVV10", "starting_structure": "a calculated one from the Open Quantum Materials Database"}, "values": {"mean_charges_e": {"Rb": 0.86, "Cr": 1.42, "P": 1.44, "Se": -0.29, "S": -0.81}, "mean_basin_volumes_Å3": {"Rb": 28.2, "Cr": 9.9, "P": 11.0, "Se": 28.9, "S": 29.5}}, "ground_state": {"method": "r²SCAN+rVV10", "program": "our DFT code", "energy_above_hull_meV_per_atom": 1, "magnetic_order": "antiferromagnetic"}, "run_times": {"this_property": ["Our DFT code, r²SCAN+rVV10 single point with Bader charges (22 atoms, 75 k-points, spin-polarised): 47 s on 16 vCPUs (AMD EPYC)."]}}